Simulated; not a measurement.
{"material": "amorphous Al₀.₅Sc₀.₅O₁.₀₉N₀.₂₇ on GaN", "family": "amorphous insulators on GaN and silicon carbide", "design": {"channel": "GaN", "host": "Al", "guest": "Sc", "share": 0.5, "nitrogen": 0.2}, "what": "one periodic stack of amorphous Al₀.₅Sc₀.₅O₁.₀₉N₀.₂₇ and GaN(0001), with two interfaces", "formula": "Al26Ga120Sc26H18N136O63", "method": "Quenched from the melt with the learned potential PET-MAD, and partly relaxed in r²SCAN with the channel's inner planes held. The barriers use this stack's line-up, HSE06 edges for the channel, and dielectric-dependent PBE0 edges for the vibrating glass. The channel is two mirrored halves, whose backs are capped with hydrogen and face each other across a gap.", "check_against_measurements": {"summary": "Barriers for holes were compared with 18 photoemission values from three groups, mostly of simple oxides on GaN. A change of insulator within one group's values was 0.63 eV off, against 1.03 eV for predicting no change, but among the metal oxides alone it was hardly better than predicting no change. Barriers for electrons failed the same check (1.6 eV off, no better than no change), and oxynitrides, the interface's own dipole and the other properties are unchecked.", "properties": {"barrier for holes": {"bar": "missed, with an error in a change of 0.63 eV, where 0.5 was allowed and predicting no change gives 1.03", "least_change_taken_as_resolved": "0.65 eV"}}, "failed": {"barrier for electrons": "an error in a change of 1.63 eV, against a bar of 0.50 and 1.60 for predicting no change"}}, "known_limit": "Against 12 measured cases on GaN and SiC, ten of this method's conduction edges were within about 0.8 eV, as often high as low. MgO's was about 3 eV too low, and that of an oxide of Al and Ti 1.5 eV too high. So a change in the barrier for electrons between insulators was no better than predicting none.", "caveats": ["By our own rule, a cell is partly crystallised if its cations' strongest Bragg peak is over half a perfect crystal's. Glassy ones have 0.15 to 0.4 of it, and some lie between.", "The hybrid's gaps of these glasses can miss those of real films by about 2 eV either way. Silica's is 9.9 eV against a measured 8.9 (Afanas'ev and Stesmans, 2000), and MgO's barriers on GaN are 2.3 eV for holes and 0.1 for electrons, against a measured 1.2 and 2.8 (Supardan and colleagues, 2019)."], "against_photoemission": "This very pair wasn't compared. In the check's Al₂O₃ on GaN, the insulator's conduction edge over the channel's valence edge is 0.13 eV above the median of 3 series of measurements (whose values span 0.8 eV), and the barrier for holes is within 0.1 eV of the median of 2 series of measurements (whose values span 0.8 eV). In the check's Al₀.₆₄Ti₀.₃₆O₁.₆₈ on GaN, the insulator's conduction edge over the channel's valence edge is 1.55 eV above one group's measured value, and the barrier for holes is 0.66 eV above one group's measured value. Nitrogen moves the valence edge, and this design may miss by another amount.", "quench_ps": 13.8, "partly_crystallised": false, "strongest_bragg_peak_of_the_cations": 0.4, "barriers_ev": {"electrons": 1.517, "holes": 0.371}, "r2scan_gap_at_one_k_point_ev": 1.814, "largest_force_left_ev_angstrom": 0.113, "structure_from_learned_potential": {"lattice_angstrom": [[9.567, 5.524, 0.0], [-9.567, 5.524, 0.0], [0.0, 0.0, 45.735]], "sites_fractional": [["Ga", 0.9989, 0.4985, 0.6138], ["Ga", 0.1664, 0.8312, 0.6129], ["Ga", 0.9969, 0.999, 0.6137], ["Ga", 0.1629, 0.3312, 0.6114], ["Ga", 0.3348, 0.6653, 0.613], ["Ga", 0.3286, 0.1628, 0.612], ["Ga", 0.4963, 0.4943, 0.6146], ["Ga", 0.673, 0.8358, 0.6113], ["Ga", 0.5022, 0.9993, 0.6133], ["Ga", 0.665, 0.3316, 0.6142], ["Ga", 0.8364, 0.6668, 0.6135], ["Ga", 0.8339, 0.1696, 0.6115], ["N", 0.1682, 0.6653, 0.5997], ["N", 0.3343, 0.9981, 0.6], ["N", 0.1636, 0.1639, 0.5987], ["N", 0.333, 0.4988, 0.5997], ["N", 0.5015, 0.8318, 0.5993], ["N", 0.4966, 0.3302, 0.5991], ["N", 0.6654, 0.6625, 0.6007], ["N", 0.8355, 0.0028, 0.5982], ["N", 0.6643, 0.1656, 0.5987], ["N", 0.8325, 0.4988, 0.5996], ["N", 0.0006, 0.8342, 0.5989], ["N", 0.0003, 0.3356, 0.5981], ["Ga", 0.1666, 0.6661, 0.5568], ["Ga", 0.3337, 0.9998, 0.5567], ["Ga", 0.166, 0.1659, 0.5563], ["Ga", 0.3338, 0.5, 0.5567], ["Ga", 0.5, 0.8333, 0.5565], ["Ga", 0.5, 0.3332, 0.5568], ["Ga", 0.6664, 0.6653, 0.5571], ["Ga", 0.8343, 0.0008, 0.556], ["Ga", 0.6662, 0.1668, 0.5565], ["Ga", 0.8332, 0.4996, 0.5569], ["Ga", 1.0, 0.8336, 0.5566], ["Ga", 0.0, 0.3341, 0.556], ["N", 0.0, 0.5, 0.5427], ["N", 0.1667, 0.8333, 0.5427], ["N", 0.0, 0.0, 0.5427], ["N", 0.1667, 0.3333, 0.5427], ["N", 0.3333, 0.6667, 0.5427], ["N", 0.3333, 0.1667, 0.5427], ["N", 0.5, 0.5, 0.5427], ["N", 0.6667, 0.8333, 0.5427], ["N", 0.5, 0.0, 0.5427], ["N", 0.6667, 0.3333, 0.5427], ["N", 0.8333, 0.6667, 0.5427], ["N", 0.8333, 0.1667, 0.5427], ["Ga", 0.0, 0.5, 0.4999], ["Ga", 0.1667, 0.8333, 0.4999], ["Ga", 0.0, 0.0, 0.4999], ["Ga", 0.1667, 0.3333, 0.4999], ["Ga", 0.3333, 0.6667, 0.4999], ["Ga", 0.3333, 0.1667, 0.4999], ["Ga", 0.5, 0.5, 0.4999], ["Ga", 0.6667, 0.8333, 0.4999], ["Ga", 0.5, 0.0, 0.4999], ["Ga", 0.6667, 0.3333, 0.4999], ["Ga", 0.8333, 0.6667, 0.4999], ["Ga", 0.8333, 0.1667, 0.4999], ["N", 0.1667, 0.6667, 0.4859], ["N", 0.3333, 1.0, 0.4859], ["N", 0.1667, 0.1667, 0.4859], ["N", 0.3333, 0.5, 0.4859], ["N", 0.5, 0.8333, 0.4859], ["N", 0.5, 0.3333, 0.4859], ["N", 0.6667, 0.6667, 0.4859], ["N", 0.8333, 1.0, 0.4859], ["N", 0.6667, 0.1667, 0.4859], ["N", 0.8333, 0.5, 0.4859], ["N", 0.0, 0.8333, 0.4859], ["N", 1.0, 0.3333, 0.4859], ["Ga", 0.1667, 0.6667, 0.4431], ["Ga", 0.3333, 1.0, 0.4431], ["Ga", 0.1667, 0.1667, 0.4431], ["Ga", 0.3333, 0.5, 0.4431], ["Ga", 0.5, 0.8333, 0.4431], ["Ga", 0.5, 0.3333, 0.4431], ["Ga", 0.6667, 0.6667, 0.4431], ["Ga", 0.8333, 1.0, 0.4431], ["Ga", 0.6667, 0.1667, 0.4431], ["Ga", 0.8333, 0.5, 0.4431], ["Ga", 0.0, 0.8333, 0.4431], ["Ga", 1.0, 0.3333, 0.4431], ["N", 0.0, 0.5, 0.4291], ["N", 0.1667, 0.8333, 0.4291], ["N", 0.0, 0.0, 0.4291], ["N", 0.1667, 0.3333, 0.4291], ["N", 0.3333, 0.6667, 0.4291], ["N", 0.3333, 0.1667, 0.4291], ["N", 0.5, 0.5, 0.4291], ["N", 0.6667, 0.8333, 0.4291], ["N", 0.5, 0.0, 0.4291], ["N", 0.6667, 0.3333, 0.4291], ["N", 0.8333, 0.6667, 0.4291], ["N", 0.8333, 0.1667, 0.4291], ["Ga", 0.0, 0.5, 0.3863], ["Ga", 0.1667, 0.8333, 0.3863], ["Ga", 0.0, 0.0, 0.3863], ["Ga", 0.1667, 0.3333, 0.3863], ["Ga", 0.3333, 0.6667, 0.3863], ["Ga", 0.3333, 0.1667, 0.3863], ["Ga", 0.5, 0.5, 0.3863], ["Ga", 0.6667, 0.8333, 0.3863], ["Ga", 0.5, 0.0, 0.3863], ["Ga", 0.6667, 0.3333, 0.3863], ["Ga", 0.8333, 0.6667, 0.3863], ["Ga", 0.8333, 0.1667, 0.3863], ["N", 0.1667, 0.6667, 0.3723], ["N", 0.3333, 1.0, 0.3723], ["N", 0.1667, 0.1667, 0.3723], ["N", 0.3333, 0.5, 0.3723], ["N", 0.5, 0.8333, 0.3723], ["N", 0.5, 0.3333, 0.3723], ["N", 0.6667, 0.6667, 0.3723], ["N", 0.8333, 1.0, 0.3723], ["N", 0.6667, 0.1667, 0.3723], ["N", 0.8333, 0.5, 0.3723], ["N", 0.0, 0.8333, 0.3723], ["N", 1.0, 0.3333, 0.3723], ["H", 0.3333, 1.0, 0.35], ["H", 0.1667, 0.1667, 0.35], ["H", 0.3333, 0.5, 0.35], ["H", 0.5, 0.8333, 0.35], ["H", 0.6667, 0.6667, 0.35], ["H", 0.6667, 0.1667, 0.35], ["H", 0.8333, 0.5, 0.35], ["H", 0.0, 0.8333, 0.35], ["H", 1.0, 0.3333, 0.35], ["Ga", 0.0029, 0.5045, 0.9965], ["Ga", 0.1674, 0.8314, 0.002], ["Ga", 0.0007, 0.002, 0.001], ["Ga", 0.1742, 0.337, 0.0001], ["Ga", 0.3358, 0.6662, 0.0011], ["Ga", 0.334, 0.1588, 0.9985], ["Ga", 0.4993, 0.4976, 0.0015], ["Ga", 0.6693, 0.8345, 0.0022], ["Ga", 0.5103, 0.0035, 0.0005], ["Ga", 0.6708, 0.3334, 0.9995], ["Ga", 0.833, 0.6672, 0.9997], ["Ga", 0.8399, 0.1701, 0.0003], ["N", 0.1674, 0.6651, 0.0141], ["N", 0.3368, 0.9969, 0.0139], ["N", 0.1705, 0.1661, 0.0129], ["N", 0.3359, 0.5013, 0.0158], ["N", 0.5025, 0.8336, 0.0144], ["N", 0.4996, 0.3272, 0.0134], ["N", 0.6691, 0.6664, 0.0147], ["N", 0.8359, 0.0022, 0.015], ["N", 0.6756, 0.1721, 0.0146], ["N", 0.8364, 0.503, 0.0129], ["N", 0.9995, 0.8337, 0.014], ["N", 0.0056, 0.339, 0.0132], ["Ga", 0.1662, 0.6654, 0.0567], ["Ga", 0.3341, 0.0001, 0.0567], ["Ga", 0.1679, 0.1671, 0.0564], ["Ga", 0.3335, 0.5002, 0.0575], ["Ga", 0.4999, 0.8333, 0.0571], ["Ga", 0.4999, 0.3321, 0.0564], ["Ga", 0.6672, 0.6664, 0.0572], ["Ga", 0.8338, 0.0008, 0.0574], ["Ga", 0.6683, 0.1679, 0.0569], ["Ga", 0.8343, 0.5004, 0.0561], ["Ga", 0.9994, 0.833, 0.057], ["Ga", 0.0009, 0.3349, 0.0561], ["N", 0.0, 0.5, 0.0708], ["N", 0.1667, 0.8333, 0.0708], ["N", 0.0, 0.0, 0.0708], ["N", 0.1667, 0.3333, 0.0708], ["N", 0.3333, 0.6667, 0.0708], ["N", 0.3333, 0.1667, 0.0708], ["N", 0.5, 0.5, 0.0708], ["N", 0.6667, 0.8333, 0.0708], ["N", 0.5, 0.0, 0.0708], ["N", 0.6667, 0.3333, 0.0708], ["N", 0.8333, 0.6667, 0.0708], ["N", 0.8333, 0.1667, 0.0708], ["Ga", 0.0, 0.5, 0.1136], ["Ga", 0.1667, 0.8333, 0.1136], ["Ga", 0.0, 0.0, 0.1136], ["Ga", 0.1667, 0.3333, 0.1136], ["Ga", 0.3333, 0.6667, 0.1136], ["Ga", 0.3333, 0.1667, 0.1136], ["Ga", 0.5, 0.5, 0.1136], ["Ga", 0.6667, 0.8333, 0.1136], ["Ga", 0.5, 0.0, 0.1136], ["Ga", 0.6667, 0.3333, 0.1136], ["Ga", 0.8333, 0.6667, 0.1136], ["Ga", 0.8333, 0.1667, 0.1136], ["N", 0.1667, 0.6667, 0.1276], ["N", 0.3333, 1.0, 0.1276], ["N", 0.1667, 0.1667, 0.1276], ["N", 0.3333, 0.5, 0.1276], ["N", 0.5, 0.8333, 0.1276], ["N", 0.5, 0.3333, 0.1276], ["N", 0.6667, 0.6667, 0.1276], ["N", 0.8333, 1.0, 0.1276], ["N", 0.6667, 0.1667, 0.1276], ["N", 0.8333, 0.5, 0.1276], ["N", 0.0, 0.8333, 0.1276], ["N", 1.0, 0.3333, 0.1276], ["Ga", 0.1667, 0.6667, 0.1704], ["Ga", 0.3333, 1.0, 0.1704], ["Ga", 0.1667, 0.1667, 0.1704], ["Ga", 0.3333, 0.5, 0.1704], ["Ga", 0.5, 0.8333, 0.1704], ["Ga", 0.5, 0.3333, 0.1704], ["Ga", 0.6667, 0.6667, 0.1704], ["Ga", 0.8333, 1.0, 0.1704], ["Ga", 0.6667, 0.1667, 0.1704], ["Ga", 0.8333, 0.5, 0.1704], ["Ga", 0.0, 0.8333, 0.1704], ["Ga", 1.0, 0.3333, 0.1704], ["N", 0.0, 0.5, 0.1844], ["N", 0.1667, 0.8333, 0.1844], ["N", 0.0, 0.0, 0.1844], ["N", 0.1667, 0.3333, 0.1844], ["N", 0.3333, 0.6667, 0.1844], ["N", 0.3333, 0.1667, 0.1844], ["N", 0.5, 0.5, 0.1844], ["N", 0.6667, 0.8333, 0.1844], ["N", 0.5, 0.0, 0.1844], ["N", 0.6667, 0.3333, 0.1844], ["N", 0.8333, 0.6667, 0.1844], ["N", 0.8333, 0.1667, 0.1844], ["Ga", 0.0, 0.5, 0.2271], ["Ga", 0.1667, 0.8333, 0.2271], ["Ga", 0.0, 0.0, 0.2271], ["Ga", 0.1667, 0.3333, 0.2271], ["Ga", 0.3333, 0.6667, 0.2271], ["Ga", 0.3333, 0.1667, 0.2271], ["Ga", 0.5, 0.5, 0.2271], ["Ga", 0.6667, 0.8333, 0.2271], ["Ga", 0.5, 0.0, 0.2271], ["Ga", 0.6667, 0.3333, 0.2271], ["Ga", 0.8333, 0.6667, 0.2271], ["Ga", 0.8333, 0.1667, 0.2271], ["N", 0.1667, 0.6667, 0.2411], ["N", 0.3333, 1.0, 0.2411], ["N", 0.1667, 0.1667, 0.2411], ["N", 0.3333, 0.5, 0.2411], ["N", 0.5, 0.8333, 0.2411], ["N", 0.5, 0.3333, 0.2411], ["N", 0.6667, 0.6667, 0.2411], ["N", 0.8333, 1.0, 0.2411], ["N", 0.6667, 0.1667, 0.2411], ["N", 0.8333, 0.5, 0.2411], ["N", 0.0, 0.8333, 0.2411], ["N", 1.0, 0.3333, 0.2411], ["H", 0.3333, 1.0, 0.2634], ["H", 0.1667, 0.1667, 0.2634], ["H", 0.3333, 0.5, 0.2634], ["H", 0.5, 0.8333, 0.2634], ["H", 0.6667, 0.6667, 0.2634], ["H", 0.6667, 0.1667, 0.2634], ["H", 0.8333, 0.5, 0.2634], ["H", 0.0, 0.8333, 0.2634], ["H", 1.0, 0.3333, 0.2634], ["O", 0.8295, 0.8197, 0.7026], ["N", 0.6157, 0.1043, 0.7222], ["Al", 0.5476, 0.5393, 0.8942], ["Sc", 0.1613, 0.8012, 0.7914], ["N", 0.1912, 0.2458, 0.7043], ["O", 0.7075, 0.5157, 0.7145], ["Al", 0.9632, 0.8618, 0.7288], ["N", 0.8934, 0.6283, 0.8616], ["N", 0.947, 0.2519, 0.7495], ["O", 0.6746, 0.3503, 0.9586], ["O", 0.8806, 0.1621, 0.9607], ["O", 0.4653, 0.2356, 0.7026], ["Al", 0.7672, 0.6714, 0.8456], ["Sc", 0.9936, 0.4023, 0.7792], ["O", 0.6624, 0.4979, 0.9137], ["N", 0.7287, 0.5403, 0.8134], ["O", 0.3872, 0.382, 0.904], ["O", 0.6105, 0.0597, 0.8816], ["Sc", 0.9868, 0.3319, 0.681], ["O", 0.3028, 0.0666, 0.7484], ["Sc", 0.421, 0.166, 0.7917], ["Sc", 0.3078, 0.4619, 0.6826], ["O", 0.9828, 0.7548, 0.7559], ["O", 0.9223, 0.385, 0.8252], ["Sc", 0.5439, 0.8615, 0.9056], ["O", 0.8321, 0.6914, 0.9557], ["Al", 0.8714, 0.9765, 0.87], ["N", 0.6463, 0.3263, 0.655], ["O", 0.1642, 0.5009, 0.6975], ["O", 0.9854, 0.9823, 0.9593], ["Sc", 0.8209, 0.5099, 0.6788], ["O", 0.1874, 0.0032, 0.8006], ["Al", 0.2315, 0.3692, 0.8888], ["Sc", 0.4923, 0.8894, 0.7332], ["Sc", 0.1985, 0.7002, 0.936], ["O", 0.4427, 0.4942, 0.7141], ["O", 0.4657, 0.4564, 0.6549], ["N", 0.5111, 0.7508, 0.8079], ["O", 0.6409, 0.3391, 0.852], ["Al", 0.354, 0.5246, 0.9427], ["O", 0.1022, 0.919, 0.7025], ["O", 0.5642, 0.8091, 0.7012], ["Al", 0.5525, 0.421, 0.8328], ["O", 0.7424, 0.8261, 0.8495], ["O", 0.001, 0.9399, 0.8564], ["O", 0.5177, 0.9834, 0.6543], ["Sc", 0.2283, 0.6343, 0.8639], ["Al", 0.0108, 0.2957, 0.8406], ["Sc", 0.5051, 0.3436, 0.9394], ["O", 0.5512, 0.3331, 0.7631], ["N", 0.0008, 0.5094, 0.9544], ["O", 0.1985, 0.4584, 0.7955], ["O", 0.0754, 0.8957, 0.9115], ["O", 0.8667, 0.6855, 0.6538], ["O", 0.862, 0.3116, 0.9089], ["O", 0.8386, 0.1933, 0.651], ["O", 0.2161, 0.4833, 0.914], ["N", 0.5384, 0.6754, 0.915], ["Al", 0.9938, 0.6117, 0.7409], ["O", 0.0045, 0.5022, 0.6542], ["O", 0.8513, 0.4579, 0.7573], ["O", 0.3477, 0.1365, 0.9572], ["O", 0.135, 0.6782, 0.8942], ["Sc", 0.3214, 0.6493, 0.7799], ["N", 0.2265, 0.254, 0.7648], ["O", 0.0071, 0.0155, 0.7479], ["O", 0.8489, 0.0863, 0.6997], ["Sc", 0.1761, 0.6733, 0.6803], ["Sc", 0.4291, 0.8808, 0.8229], ["Sc", 0.6242, 0.6679, 0.7181], ["Sc", 0.376, 0.31, 0.7325], ["O", 0.6989, 0.7012, 0.76], ["O", 0.1203, 0.6148, 0.7654], ["Al", 0.2418, 0.3259, 0.8008], ["Sc", 0.1737, 0.1045, 0.8414], ["Sc", 0.5037, 0.1455, 0.8665], ["O", 0.3288, 0.6567, 0.9606], ["O", 0.0866, 0.2111, 0.8209], ["N", 0.5668, 0.565, 0.8552], ["N", 0.9967, 0.9948, 0.6557], ["O", 0.8857, 0.1477, 0.8601], ["N", 0.212, 0.7567, 0.8314], ["O", 0.1568, 0.8239, 0.6534], ["O", 0.4864, 0.0833, 0.822], ["O", 0.1484, 0.1876, 0.8844], ["O", 0.8238, 0.3429, 0.6983], ["Al", 0.1613, 0.0672, 0.7675], ["O", 0.3759, 0.8813, 0.9208], ["Al", 0.0161, 0.8412, 0.6683], ["Sc", 0.6679, 0.3102, 0.7295], ["O", 0.3586, 0.6772, 0.6547], ["Al", 0.6517, 0.6719, 0.9454], ["Al", 0.4821, 0.3098, 0.667], ["O", 0.0051, 0.6389, 0.7035], ["Al", 0.0036, 0.8402, 0.9463], ["N", 0.5015, 0.5102, 0.9611], ["Al", 0.5558, 0.7197, 0.8441], ["Al", 0.8184, 0.4656, 0.839], ["Al", 0.8301, 0.9475, 0.6773], ["Al", 0.8383, 0.9981, 0.9452], ["O", 0.1384, 0.8175, 0.9615], ["Sc", 0.7259, 0.5399, 0.7701], ["O", 0.6976, 0.842, 0.9617], ["O", 0.6875, 0.9523, 0.7576], ["Sc", 0.2363, 0.0952, 0.9064], ["O", 0.6835, 0.8582, 0.6519], ["O", 0.4644, 0.6987, 0.7505], ["Sc", 0.0257, 0.3515, 0.9398], ["N", 0.3768, 0.2923, 0.8195], ["Sc", 0.3135, 0.0153, 0.707], ["Sc", 0.6745, 0.1645, 0.6755], ["Sc", 0.0763, 0.8024, 0.8707], ["Al", 0.7815, 0.103, 0.735], ["Al", 0.1517, 0.1622, 0.6684], ["O", 0.46, 0.1687, 0.9104], ["O", 0.1651, 0.4246, 0.859], ["Al", 0.4363, 0.0449, 0.9388], ["O", 0.3112, 0.1672, 0.6538], ["N", 0.7946, 0.9899, 0.9065], ["Al", 0.0778, 0.2063, 0.7377], ["O", 0.3232, 0.8416, 0.7068], ["O", 0.2803, 0.0392, 0.868], ["O", 0.1488, 0.3124, 0.6521], ["O", 0.357, 0.8582, 0.779], ["O", 0.4465, 0.7689, 0.8643], ["Al", 0.518, 0.8292, 0.6661], ["Sc", 0.821, 0.4592, 0.9286], ["Al", 0.7881, 0.1459, 0.8918], ["O", 0.5512, 0.0351, 0.9621], ["O", 0.1995, 0.3609, 0.9602], ["Al", 0.6159, 0.7892, 0.7747]]}, "structure_after_r2scan": {"lattice_angstrom": [[9.567, 5.524, 0.0], [-9.567, 5.524, 0.0], [0.0, 0.0, 45.735]], "sites_fractional": [["Ga", 0.9972, 0.4987, 0.6142], ["Ga", 0.1645, 0.8319, 0.6132], ["Ga", 0.9956, 1.0, 0.6138], ["Ga", 0.1623, 0.3325, 0.6116], ["Ga", 0.3322, 0.6652, 0.6128], ["Ga", 0.3271, 0.164, 0.6126], ["Ga", 0.4952, 0.4953, 0.615], ["Ga", 0.6715, 0.8361, 0.6112], ["Ga", 0.5011, 0.9994, 0.6136], ["Ga", 0.6623, 0.3309, 0.6147], ["Ga", 0.8352, 0.6676, 0.6137], ["Ga", 0.8336, 0.1709, 0.6118], ["N", 0.166, 0.6658, 0.5998], ["N", 0.3333, 0.9992, 0.6004], ["N", 0.1626, 0.1649, 0.5988], ["N", 0.3324, 0.4994, 0.5997], ["N", 0.5, 0.8318, 0.5993], ["N", 0.4949, 0.331, 0.5993], ["N", 0.6643, 0.6631, 0.6007], ["N", 0.8341, 0.0035, 0.5983], ["N", 0.6635, 0.1658, 0.5989], ["N", 0.8308, 0.4989, 0.5999], ["N", 0.9993, 0.8351, 0.599], ["N", 0.9999, 0.3368, 0.5982], ["Ga", 0.1662, 0.6661, 0.5569], ["Ga", 0.3336, 0.0001, 0.557], ["Ga", 0.1659, 0.1661, 0.5565], ["Ga", 0.3338, 0.5, 0.5568], ["Ga", 0.4999, 0.8334, 0.5566], ["Ga", 0.4998, 0.3333, 0.557], ["Ga", 0.6662, 0.6653, 0.5572], ["Ga", 0.8342, 0.0011, 0.5562], ["Ga", 0.666, 0.1669, 0.5567], ["Ga", 0.833, 0.4996, 0.5572], ["Ga", 0.9998, 0.8337, 0.5567], ["Ga", 0.0, 0.3343, 0.5562], ["N", 0.0, 0.5, 0.5427], ["N", 0.1667, 0.8333, 0.5427], ["N", 0.0, 0.0, 0.5427], ["N", 0.1667, 0.3333, 0.5427], ["N", 0.3333, 0.6667, 0.5427], ["N", 0.3333, 0.1667, 0.5427], ["N", 0.5, 0.5, 0.5427], ["N", 0.6667, 0.8333, 0.5427], ["N", 0.5, 0.0, 0.5427], ["N", 0.6667, 0.3333, 0.5427], ["N", 0.8333, 0.6667, 0.5427], ["N", 0.8333, 0.1667, 0.5427], ["Ga", 0.0, 0.5, 0.4999], ["Ga", 0.1667, 0.8333, 0.4999], ["Ga", 0.0, 0.0, 0.4999], ["Ga", 0.1667, 0.3333, 0.4999], ["Ga", 0.3333, 0.6667, 0.4999], ["Ga", 0.3333, 0.1667, 0.4999], ["Ga", 0.5, 0.5, 0.4999], ["Ga", 0.6667, 0.8333, 0.4999], ["Ga", 0.5, 0.0, 0.4999], ["Ga", 0.6667, 0.3333, 0.4999], ["Ga", 0.8333, 0.6667, 0.4999], ["Ga", 0.8333, 0.1667, 0.4999], ["N", 0.1667, 0.6667, 0.4859], ["N", 0.3333, 1.0, 0.4859], ["N", 0.1667, 0.1667, 0.4859], ["N", 0.3333, 0.5, 0.4859], ["N", 0.5, 0.8333, 0.4859], ["N", 0.5, 0.3333, 0.4859], ["N", 0.6667, 0.6667, 0.4859], ["N", 0.8333, 1.0, 0.4859], ["N", 0.6667, 0.1667, 0.4859], ["N", 0.8333, 0.5, 0.4859], ["N", 0.0, 0.8333, 0.4859], ["N", 1.0, 0.3333, 0.4859], ["Ga", 0.1667, 0.6667, 0.4431], ["Ga", 0.3333, 1.0, 0.4431], ["Ga", 0.1667, 0.1667, 0.4431], ["Ga", 0.3333, 0.5, 0.4431], ["Ga", 0.5, 0.8333, 0.4431], ["Ga", 0.5, 0.3333, 0.4431], ["Ga", 0.6667, 0.6667, 0.4431], ["Ga", 0.8333, 1.0, 0.4431], ["Ga", 0.6667, 0.1667, 0.4431], ["Ga", 0.8333, 0.5, 0.4431], ["Ga", 0.0, 0.8333, 0.4431], ["Ga", 1.0, 0.3333, 0.4431], ["N", 0.0, 0.5, 0.4291], ["N", 0.1667, 0.8333, 0.4291], ["N", 0.0, 0.0, 0.4291], ["N", 0.1667, 0.3333, 0.4291], ["N", 0.3333, 0.6667, 0.4291], ["N", 0.3333, 0.1667, 0.4291], ["N", 0.5, 0.5, 0.4291], ["N", 0.6667, 0.8333, 0.4291], ["N", 0.5, 0.0, 0.4291], ["N", 0.6667, 0.3333, 0.4291], ["N", 0.8333, 0.6667, 0.4291], ["N", 0.8333, 0.1667, 0.4291], ["Ga", 0.0, 0.5, 0.3863], ["Ga", 0.1667, 0.8333, 0.3863], ["Ga", 0.0, 0.0, 0.3863], ["Ga", 0.1667, 0.3333, 0.3863], ["Ga", 0.3333, 0.6667, 0.3863], ["Ga", 0.3333, 0.1667, 0.3863], ["Ga", 0.5, 0.5, 0.3863], ["Ga", 0.6667, 0.8333, 0.3863], ["Ga", 0.5, 0.0, 0.3863], ["Ga", 0.6667, 0.3333, 0.3863], ["Ga", 0.8333, 0.6667, 0.3863], ["Ga", 0.8333, 0.1667, 0.3863], ["N", 0.1667, 0.6667, 0.3723], ["N", 0.3333, 1.0, 0.3723], ["N", 0.1667, 0.1667, 0.3723], ["N", 0.3333, 0.5, 0.3723], ["N", 0.5, 0.8333, 0.3723], ["N", 0.5, 0.3333, 0.3723], ["N", 0.6667, 0.6667, 0.3723], ["N", 0.8333, 1.0, 0.3723], ["N", 0.6667, 0.1667, 0.3723], ["N", 0.8333, 0.5, 0.3723], ["N", 0.0, 0.8333, 0.3723], ["N", 1.0, 0.3333, 0.3723], ["H", 0.3333, 1.0, 0.35], ["H", 0.1667, 0.1667, 0.35], ["H", 0.3333, 0.5, 0.35], ["H", 0.5, 0.8333, 0.35], ["H", 0.6667, 0.6667, 0.35], ["H", 0.6667, 0.1667, 0.35], ["H", 0.8333, 0.5, 0.35], ["H", 0.0, 0.8333, 0.35], ["H", 1.0, 0.3333, 0.35], ["Ga", 0.0007, 0.5039, 0.9968], ["Ga", 0.1662, 0.8318, 0.0022], ["Ga", 0.9995, 0.0024, 0.0011], ["Ga", 0.1729, 0.3379, 0.9997], ["Ga", 0.3341, 0.6662, 0.0013], ["Ga", 0.3329, 0.1594, 0.9991], ["Ga", 0.4971, 0.4978, 0.0018], ["Ga", 0.668, 0.8324, 0.0018], ["Ga", 0.5092, 0.0037, 0.0001], ["Ga", 0.6695, 0.3344, 0.9991], ["Ga", 0.8322, 0.6672, 0.9996], ["Ga", 0.8384, 0.1694, 0.0003], ["N", 0.166, 0.6655, 0.0143], ["N", 0.3363, 0.997, 0.0141], ["N", 0.1693, 0.1669, 0.013], ["N", 0.3338, 0.5014, 0.016], ["N", 0.5024, 0.834, 0.0141], ["N", 0.4991, 0.3278, 0.0136], ["N", 0.6684, 0.6659, 0.0148], ["N", 0.8341, 0.0012, 0.0149], ["N", 0.6742, 0.1724, 0.0143], ["N", 0.8348, 0.503, 0.0131], ["N", 0.9984, 0.8342, 0.0142], ["N", 0.004, 0.3381, 0.0132], ["Ga", 0.1659, 0.6654, 0.0567], ["Ga", 0.3342, 0.0, 0.0567], ["Ga", 0.1676, 0.1674, 0.0563], ["Ga", 0.333, 0.5001, 0.0575], ["Ga", 0.5, 0.8335, 0.0568], ["Ga", 0.5, 0.3321, 0.0564], ["Ga", 0.6672, 0.6665, 0.0571], ["Ga", 0.8334, 0.0006, 0.0572], ["Ga", 0.6681, 0.168, 0.0567], ["Ga", 0.8339, 0.5004, 0.056], ["Ga", 0.9991, 0.8331, 0.0569], ["Ga", 0.0008, 0.3348, 0.056], ["N", 0.0, 0.5, 0.0708], ["N", 0.1667, 0.8333, 0.0708], ["N", 0.0, 0.0, 0.0708], ["N", 0.1667, 0.3333, 0.0708], ["N", 0.3333, 0.6667, 0.0708], ["N", 0.3333, 0.1667, 0.0708], ["N", 0.5, 0.5, 0.0708], ["N", 0.6667, 0.8333, 0.0708], ["N", 0.5, 0.0, 0.0708], ["N", 0.6667, 0.3333, 0.0708], ["N", 0.8333, 0.6667, 0.0708], ["N", 0.8333, 0.1667, 0.0708], ["Ga", 0.0, 0.5, 0.1136], ["Ga", 0.1667, 0.8333, 0.1136], ["Ga", 0.0, 0.0, 0.1136], ["Ga", 0.1667, 0.3333, 0.1136], ["Ga", 0.3333, 0.6667, 0.1136], ["Ga", 0.3333, 0.1667, 0.1136], ["Ga", 0.5, 0.5, 0.1136], ["Ga", 0.6667, 0.8333, 0.1136], ["Ga", 0.5, 0.0, 0.1136], ["Ga", 0.6667, 0.3333, 0.1136], ["Ga", 0.8333, 0.6667, 0.1136], ["Ga", 0.8333, 0.1667, 0.1136], ["N", 0.1667, 0.6667, 0.1276], ["N", 0.3333, 1.0, 0.1276], ["N", 0.1667, 0.1667, 0.1276], ["N", 0.3333, 0.5, 0.1276], ["N", 0.5, 0.8333, 0.1276], ["N", 0.5, 0.3333, 0.1276], ["N", 0.6667, 0.6667, 0.1276], ["N", 0.8333, 1.0, 0.1276], ["N", 0.6667, 0.1667, 0.1276], ["N", 0.8333, 0.5, 0.1276], ["N", 0.0, 0.8333, 0.1276], ["N", 1.0, 0.3333, 0.1276], ["Ga", 0.1667, 0.6667, 0.1704], ["Ga", 0.3333, 1.0, 0.1704], ["Ga", 0.1667, 0.1667, 0.1704], ["Ga", 0.3333, 0.5, 0.1704], ["Ga", 0.5, 0.8333, 0.1704], ["Ga", 0.5, 0.3333, 0.1704], ["Ga", 0.6667, 0.6667, 0.1704], ["Ga", 0.8333, 1.0, 0.1704], ["Ga", 0.6667, 0.1667, 0.1704], ["Ga", 0.8333, 0.5, 0.1704], ["Ga", 0.0, 0.8333, 0.1704], ["Ga", 1.0, 0.3333, 0.1704], ["N", 0.0, 0.5, 0.1844], ["N", 0.1667, 0.8333, 0.1844], ["N", 0.0, 0.0, 0.1844], ["N", 0.1667, 0.3333, 0.1844], ["N", 0.3333, 0.6667, 0.1844], ["N", 0.3333, 0.1667, 0.1844], ["N", 0.5, 0.5, 0.1844], ["N", 0.6667, 0.8333, 0.1844], ["N", 0.5, 0.0, 0.1844], ["N", 0.6667, 0.3333, 0.1844], ["N", 0.8333, 0.6667, 0.1844], ["N", 0.8333, 0.1667, 0.1844], ["Ga", 0.0, 0.5, 0.2271], ["Ga", 0.1667, 0.8333, 0.2271], ["Ga", 0.0, 0.0, 0.2271], ["Ga", 0.1667, 0.3333, 0.2271], ["Ga", 0.3333, 0.6667, 0.2271], ["Ga", 0.3333, 0.1667, 0.2271], ["Ga", 0.5, 0.5, 0.2271], ["Ga", 0.6667, 0.8333, 0.2271], ["Ga", 0.5, 0.0, 0.2271], ["Ga", 0.6667, 0.3333, 0.2271], ["Ga", 0.8333, 0.6667, 0.2271], ["Ga", 0.8333, 0.1667, 0.2271], ["N", 0.1667, 0.6667, 0.2411], ["N", 0.3333, 1.0, 0.2411], ["N", 0.1667, 0.1667, 0.2411], ["N", 0.3333, 0.5, 0.2411], ["N", 0.5, 0.8333, 0.2411], ["N", 0.5, 0.3333, 0.2411], ["N", 0.6667, 0.6667, 0.2411], ["N", 0.8333, 1.0, 0.2411], ["N", 0.6667, 0.1667, 0.2411], ["N", 0.8333, 0.5, 0.2411], ["N", 0.0, 0.8333, 0.2411], ["N", 1.0, 0.3333, 0.2411], ["H", 0.3333, 1.0, 0.2634], ["H", 0.1667, 0.1667, 0.2634], ["H", 0.3333, 0.5, 0.2634], ["H", 0.5, 0.8333, 0.2634], ["H", 0.6667, 0.6667, 0.2634], ["H", 0.6667, 0.1667, 0.2634], ["H", 0.8333, 0.5, 0.2634], ["H", 0.0, 0.8333, 0.2634], ["H", 1.0, 0.3333, 0.2634], ["O", 0.8275, 0.8215, 0.702], ["N", 0.6013, 0.1007, 0.7218], ["Al", 0.5329, 0.5385, 0.8944], ["Sc", 0.1343, 0.7958, 0.7945], ["N", 0.176, 0.2482, 0.7048], ["O", 0.6986, 0.5134, 0.7122], ["Al", 0.9604, 0.8664, 0.7283], ["N", 0.8739, 0.6249, 0.863], ["N", 0.9299, 0.2464, 0.7501], ["O", 0.6707, 0.3542, 0.9584], ["O", 0.8751, 0.1595, 0.9607], ["O", 0.4556, 0.2383, 0.7033], ["Al", 0.7496, 0.6684, 0.8464], ["Sc", 0.9729, 0.3979, 0.7796], ["O", 0.6558, 0.5142, 0.9157], ["N", 0.7125, 0.5361, 0.8147], ["O", 0.3755, 0.3784, 0.9043], ["O", 0.5983, 0.0588, 0.8836], ["Sc", 0.9844, 0.3318, 0.6821], ["O", 0.2913, 0.0692, 0.7493], ["Sc", 0.4053, 0.1622, 0.7926], ["Sc", 0.3041, 0.4665, 0.6832], ["O", 0.9632, 0.7538, 0.756], ["O", 0.9035, 0.3811, 0.826], ["Sc", 0.5318, 0.8594, 0.9064], ["O", 0.8322, 0.6886, 0.9562], ["Al", 0.8567, 0.9741, 0.8698], ["N", 0.6407, 0.3215, 0.6554], ["O", 0.1593, 0.504, 0.6979], ["O", 0.9814, 0.9818, 0.9596], ["Sc", 0.8183, 0.5067, 0.6781], ["O", 0.1695, 0.0014, 0.8015], ["Al", 0.2202, 0.3683, 0.8888], ["Sc", 0.4815, 0.8781, 0.7308], ["Sc", 0.1901, 0.6972, 0.9366], ["O", 0.4339, 0.4923, 0.7152], ["O", 0.4666, 0.4609, 0.6555], ["N", 0.4909, 0.7491, 0.8084], ["O", 0.6246, 0.3392, 0.8541], ["Al", 0.3517, 0.53, 0.9421], ["O", 0.1004, 0.9217, 0.7027], ["O", 0.5493, 0.7907, 0.7003], ["Al", 0.5353, 0.4179, 0.8338], ["O", 0.7256, 0.8233, 0.8501], ["O", 0.9869, 0.9372, 0.857], ["O", 0.5159, 0.9808, 0.6543], ["Sc", 0.2116, 0.6298, 0.8659], ["Al", 0.9941, 0.2927, 0.841], ["Sc", 0.4982, 0.3434, 0.9397], ["O", 0.5367, 0.3284, 0.7633], ["N", 0.9933, 0.507, 0.9549], ["O", 0.1762, 0.4545, 0.7965], ["O", 0.0684, 0.897, 0.912], ["O", 0.8633, 0.6858, 0.6539], ["O", 0.854, 0.312, 0.9092], ["O", 0.8406, 0.1955, 0.651], ["O", 0.2097, 0.487, 0.9138], ["N", 0.5205, 0.6701, 0.9163], ["Al", 0.9755, 0.611, 0.7417], ["O", 0.9986, 0.5017, 0.6546], ["O", 0.8325, 0.4554, 0.7574], ["O", 0.3435, 0.1376, 0.9583], ["O", 0.1142, 0.6712, 0.8959], ["Sc", 0.2955, 0.6491, 0.7818], ["N", 0.2124, 0.2536, 0.7657], ["O", 0.9975, 0.017, 0.7476], ["O", 0.8255, 0.0784, 0.6994], ["Sc", 0.1684, 0.6745, 0.6808], ["Sc", 0.4082, 0.8784, 0.8245], ["Sc", 0.6247, 0.6569, 0.7158], ["Sc", 0.3623, 0.3085, 0.7337], ["O", 0.6642, 0.6821, 0.7594], ["O", 0.0963, 0.6128, 0.7676], ["Al", 0.225, 0.3255, 0.8016], ["Sc", 0.1589, 0.1026, 0.8417], ["Sc", 0.4915, 0.1442, 0.8673], ["O", 0.3214, 0.6562, 0.9612], ["O", 0.0707, 0.2085, 0.8216], ["N", 0.5484, 0.5633, 0.8556], ["N", 0.9934, 0.9975, 0.6559], ["O", 0.8691, 0.1439, 0.8602], ["N", 0.1892, 0.7549, 0.8347], ["O", 0.1503, 0.8237, 0.6534], ["O", 0.473, 0.0828, 0.8232], ["O", 0.1329, 0.1867, 0.8855], ["O", 0.8177, 0.3405, 0.6988], ["Al", 0.1481, 0.0668, 0.7681], ["O", 0.3645, 0.8798, 0.9211], ["Al", 0.0112, 0.8424, 0.6688], ["Sc", 0.6552, 0.3076, 0.729], ["O", 0.3517, 0.6759, 0.6542], ["Al", 0.6462, 0.6625, 0.9442], ["Al", 0.4796, 0.3124, 0.6677], ["O", 0.9965, 0.6382, 0.7043], ["Al", 0.0005, 0.8404, 0.9467], ["N", 0.4936, 0.508, 0.9616], ["Al", 0.5387, 0.719, 0.8444], ["Al", 0.8021, 0.4631, 0.8404], ["Al", 0.8253, 0.9486, 0.677], ["Al", 0.8322, 0.9948, 0.9452], ["O", 0.1353, 0.8182, 0.962], ["Sc", 0.7038, 0.5311, 0.7716], ["O", 0.6958, 0.8355, 0.9613], ["O", 0.6695, 0.9417, 0.7566], ["Sc", 0.2262, 0.0974, 0.9066], ["O", 0.6797, 0.8571, 0.6518], ["O", 0.4319, 0.6978, 0.7516], ["Sc", 0.0178, 0.3491, 0.9395], ["N", 0.3606, 0.2905, 0.8202], ["Sc", 0.3119, 0.0189, 0.7085], ["Sc", 0.674, 0.1597, 0.676], ["Sc", 0.0595, 0.7963, 0.8714], ["Al", 0.7662, 0.0968, 0.7354], ["Al", 0.148, 0.1657, 0.6689], ["O", 0.4496, 0.1686, 0.911], ["O", 0.1477, 0.4206, 0.8597], ["Al", 0.427, 0.0438, 0.9389], ["O", 0.308, 0.1724, 0.6542], ["N", 0.7852, 0.9878, 0.9068], ["Al", 0.0659, 0.2077, 0.7388], ["O", 0.3143, 0.8417, 0.7061], ["O", 0.2701, 0.0444, 0.8685], ["O", 0.1485, 0.317, 0.6521], ["O", 0.3276, 0.8554, 0.783], ["O", 0.4302, 0.7662, 0.8655], ["Al", 0.5126, 0.8243, 0.6656], ["Sc", 0.8191, 0.4653, 0.9286], ["Al", 0.7768, 0.1439, 0.8926], ["O", 0.5454, 0.0349, 0.9615], ["O", 0.1927, 0.3627, 0.9599], ["Al", 0.5881, 0.7778, 0.7741]]}, "definitions": "The barrier for holes is the channel's valence edge less the insulator's, and that for electrons is the insulator's conduction edge less the channel's. By our own rule, the glass's valence edge passes over one filled level for every 20 anions, which in oxides usually puts it 0.2 to 0.7 eV under the highest, and with nitrogen can put it further. Its conduction edge passes over up to as many empty levels that are spread over fewer than ten atoms.", "run_times": ["r²SCAN and HSE06 on the channel's crystal (4 atoms): 11 s on 16 vCPUs (Intel Xeon).", "melt, quench and vibrations of the glass with PET-MAD, 6 runs (118 atoms): 1,931 to 2,620 s each on 4 vCPUs (AMD EPYC).", "r²SCAN relaxation of the glass in the DFT code, 6 runs (118 atoms): 122 to 388 s each on 16 vCPUs (AMD EPYC).", "levels of the glass in the DFT code, once with HSE06 and twice with dielectric-dependent PBE0, 6 runs (118 atoms): 204 to 395 s each on 16 vCPUs (AMD EPYC, Intel Xeon).", "melt and quench of the insulator on the channel with PET-MAD, 10 runs (299 atoms): 754 to 1,615 s each on 16 vCPUs (AMD EPYC, Intel Xeon).", "r²SCAN relaxation of the stack in the DFT code, 10 runs (389 atoms): 342 to 970 s each on 16 vCPUs (Intel Xeon)."]}